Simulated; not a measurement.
{"formula": "Hf3Fe2Si3", "space_group": "Cmcm", "property": "altermagnetism and spin splitting", "method": {"name": "r²SCAN", "program": "dft", "known_error": "Its classing of a given order agreed with a second analysis for all 137 antiferromagnets in our tests, so it is as sure as the calculated order and structure."}, "notes": ["In the calculated order, spins are opposed in half of the Fe–Fe pairs at 2.94 Å and in all at 3.80 Å. The real crystal's pattern can be another.", "The values leave out spin–orbit coupling.", "The remaining notes are on the crystal's structure and ground state.", "r²SCAN puts the magnetic metals Cr, Fe and Co too low in energy beside many of their compounds, so one that has been made can seem unstable, most of all where that element is among its competing phases.", "r²SCAN can give a metal moments that are too large, or that the real one lacks, and can choose the wrong order."], "caution": "The crystal's structure or ground state is in some doubt; see the notes after the results.", "values": {"is_altermagnet": false, "largest_spin_moment_within_a_sphere_μB": 1.86, "best_other_order_less_best_altermagnet_meV_per_magnetic_atom": -33}, "structure": {"cell": {"a": 3.803, "b": 9.994, "c": 12.963}, "sites": [["Hf", "4c", 0, 0.1328, 0.25], ["Hf", "8f", 0, 0.4227, 0.116], ["Fe", "8f", 0, 0.2774, 0.5839], ["Si", "4c", 0, 0.8349, 0.25], ["Si", "8f", 0, 0.1097, 0.0422]], "relaxed_in": "r²SCAN", "starting_structure": "a calculated one from the Materials Project"}, "ground_state": {"method": "r²SCAN", "program": "dft", "energy_above_hull_meV_per_atom": 26, "magnetic_order": "antiferromagnetic"}, "notes_on_the_results": {"notes": ["It isn't an altermagnet, since a translation takes one spin's atoms to the other's, which makes the two spins' bands the same at every k-point. Of the orders that were searched, the best altermagnet lies 33 meV per Fe higher. That compares the best order of each sort on the structure and k-points of the search's rougher runs, and so leaves out what each gains by relaxing.", "The remaining notes are on the crystal's structure and ground state.", "In its magnetic order, a distortion shifts atoms by up to 0.02 Å, which is averaged out in the structure that is given."]}}